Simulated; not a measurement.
{"formula": "CaMgO2", "space_group": "Pnma", "property": "Seebeck coefficient against doping and temperature", "of": {"carriers": "holes"}, "method": {"name": "Boltzmann equation at a constant relaxation time, on r²SCAN's bands with spin–orbit coupling", "program": "The DFT code and BoltzTraP2 26.3.1", "known_error": "In our only tests with gaps over 1 eV in r²SCAN, on three oxides and TiCoSb, whose gaps reach 2.2 eV, it fell short of all 14 measured coefficients, typically by a third. Our checks add no k-points between the lines that a note describes, so a value can occasionally be off by several times what they show, above all where many bands cross near an edge, as in a supercell."}, "notes": ["Each mass is that of one parabolic band with as many holes and the same conductivity or Seebeck coefficient.", "While one sign of carrier conducts, the coefficient depends on how the relaxation time changes with energy, and not on its length. The second set of values has scattering in proportion to the density of states, which in doped crystals missed measurements by more, nearly always falling short, and sometimes had the wrong sign.", "Doping only moves the Fermi level in the static crystal's bands, which is crude at 10²¹ per cm³. Phonon drag and polarons are left out, and whether the crystal can be so doped or so heated isn't calculated.", "The remaining notes are on the crystal's structure and ground state.", "The gap in r²SCAN is typically 20 to 30% too narrow, by our tests."], "caution": "Some of these results are doubtful; see the notes after them.", "values": {"net_doping_per_cm3": [1e+18, 1e+19, 1e+20, 1e+21], "seebeck_coefficient_microvolt_per_K": {"300 K": [675, 477, 283, 112], "600 K": [761, 563, 366, 176], "900 K": [800, 601, 403, 207]}, "seebeck_coefficient_with_scattering_by_density_of_states_microvolt_per_K": {"300 K": [622, 425, 234, 81], "600 K": [729, 531, 336, 162], "900 K": [790, 592, 395, 210]}, "seebeck_coefficient_by_axis_microvolt_per_K": {"a": {"300 K": [678, 480, 285, 114], "600 K": [764, 566, 368, 178], "900 K": [802, 604, 405, 209]}, "b": {"300 K": [648, 450, 254, 69], "600 K": [703, 505, 306, 105], "900 K": [731, 533, 334, 132]}, "c": {"300 K": [612, 414, 218, 53], "600 K": [693, 495, 298, 118], "900 K": [784, 585, 390, 224]}}, "conductivity_over_relaxation_time_1e18_per_ohm_m_s": {"300 K": [0.02, 0.2, 2.0, 19], "600 K": [0.019, 0.19, 1.9, 18], "900 K": [0.018, 0.18, 1.8, 17]}, "conductivity_over_relaxation_time_by_axis_1e18_per_ohm_m_s": {"a": {"300 K": [0.057, 0.57, 5.7, 54], "600 K": [0.053, 0.53, 5.3, 52], "900 K": [0.051, 0.51, 5.1, 50]}, "b": {"300 K": [0.0034, 0.034, 0.32, 2.4], "600 K": [0.0022, 0.022, 0.21, 1.6], "900 K": [0.0015, 0.015, 0.15, 1.2]}, "c": {"300 K": [0.00068, 0.0068, 0.062, 0.31], "600 K": [0.00036, 0.0036, 0.034, 0.24], "900 K": [0.00027, 0.0027, 0.026, 0.22]}}, "fermi_level_below_the_valence_band_top_eV": {"300 K": [-0.14, -0.08, -0.01, 0.08], "600 K": [-0.33, -0.21, -0.09, 0.05], "900 K": [-0.54, -0.37, -0.18, 0.02]}, "conductivity_mass_in_electron_masses": {"300 K": [1.4, 1.4, 1.4, 1.5], "600 K": [1.5, 1.5, 1.5, 1.6], "900 K": [1.6, 1.6, 1.6, 1.6]}, "seebeck_mass_in_electron_masses": {"300 K": [4.1, 4.1, 4.1, 4.1], "600 K": [4.0, 4.0, 4.0, 3.9], "900 K": [3.6, 3.6, 3.6, 3.4]}, "highest_power_factor_over_relaxation_time_1e10_W_per_m_K2_s": {"300 K": 24, "600 K": 55, "900 K": 73}, "doping_at_that_power_factor_per_cm3": {"300 K": 6e+20, "600 K": 1e+21, "900 K": 1e+21}, "seebeck_coefficient_at_that_power_factor_microvolt_per_K": {"300 K": 142, "600 K": 176, "900 K": 207}, "gap_of_these_bands_eV": 4.07}, "structure": {"cell": {"a": 5.503, "b": 3.222, "c": 10.611}, "sites": [["Ca", "4c", 0.095, 0.25, 0.1413], ["Mg", "4c", 0.4057, 0.25, 0.8918], ["O", "4c", 0.1436, 0.25, 0.7526], ["O", "4c", 0.223, 0.25, 0.4856]], "relaxed_in": "r²SCAN", "starting_structure": "a calculated one from the Open Quantum Materials Database"}, "ground_state": {"method": "r²SCAN", "program": "dft", "energy_above_hull_meV_per_atom": 102, "magnetic_order": "none"}, "notes_on_the_results": {"notes": ["The bands have a gap of 4.07 eV, against a gap of 4.07 eV without spin–orbit coupling.", "Within 0.3 eV of their top, the valence bands have maxima at Γ (one valley) and at the zone-boundary point k = (0, 0, 0.5) (one valley, 0.02 eV lower). Here k is in the reciprocal axes of the conventional cell. Valleys with a barrier of under 15 meV between them count as one. Where two bands cross, the interpolation can make the crossing look like a valley.", "The sums count the calculated bands' states within 1.2 eV of the band edges, with BoltzTraP2's limit on the Fermi function's argument (fd._FD_XMAX) set to 60. For the second set, our script finds the mean squared velocity at each energy in bins of 0.005 meV, on up to eight randomly shifted k-meshes.", "BoltzTraP2 interpolated the bands from 487 k-points that symmetry leaves distinct, and misses further points near the edges by about 1 meV. The crystal's lattice planes lie up to 10.6 Å apart, so each k-point near a band edge was put on a line of 12 across the zone, at right angles to those planes. As a check, the sums were repeated with lines of half as many, and with a Fourier series that is smoother from one line to the next, each time with other random shifts. That changes the given tables of Seebeck coefficients and conductivities by 1% or less, with a coefficient's size taken as at least 86 μV/K and at most 500.", "The values without an axis are for grains of all orientations side by side. It can conduct under 5% as well along b and along c as it does at best, so the coefficient there is of little use.", "The highest power factor is sought among the dopings of 10¹⁷ to 10²¹ per cm³ that give the coefficient the carriers' own sign, and leave the Fermi level within 0.5 eV of the gap. At 600 and 900 K it is still rising at one of those limits."]}, "run_times": {"this_property": ["r²SCAN+SOC single point with band energies, 3 runs (16 atoms, 60 k-points): from 26 s (bands at 50 k-points) to 49 s (bands at 139 k-points) on 16 vCPUs (Intel Xeon), summing to 2.0 min.", "r²SCAN+SOC single point with band energies (16 atoms, 60 k-points, bands at 211 k-points): 1.8 min on 16 vCPUs (Intel Xeon).", "BoltzTraP2, band interpolation and Boltzmann transport, 3 runs (16 atoms, 12 bands): from 14 s (328 irreducible k-points) to 17 s (487 irreducible k-points) on 4 vCPUs (AMD EPYC), summing to 46 s.", "BoltzTraP2, band interpolation and search for valleys (16 atoms, 12 bands, 282 irreducible k-points): 3 s on 4 vCPUs (Intel Xeon).", "Together these used 65 vCPU-minutes."]}}